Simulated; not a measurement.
{"material": "ZrO2 with uncompensated vacancies on 3.12% of the O sites, as a (001) film at +2% biaxial strain", "series": ["ZrO2 with n uncompensated anion vacancies, in a cell of 32 formula units, as a (001) film at +2% strain: the number n changes", "Fluorite oxides with 2 uncompensated anion vacancies, in a cell of 32 formula units, as a (001) film at +2% strain: the host changes", "ZrO2 with 2 uncompensated anion vacancies, in a cell of 32 formula units, as a (001) film: the strain changes"], "method": "Plane-wave PAW DFT in our DFT code, with static nuclei, in a neutral periodic cell of 32 formula units, Zr32O62. Structures were searched with the learned potential PET-MAD, which also proposed the steps, and relaxed on r²SCAN+rVV10's forces at the k-point (¼, ¼, ¼). Values in r²SCAN, PBEsol and LDA are each relaxed again in that functional, on its own lattice, and HSE06's are single points on the r²SCAN+rVV10 structures. Energies, gaps and charges are taken on four k-points that include Γ, after a search for lower electronic states, which also tries spin in the main method, and in the others if the gap is narrow. A gap is between the last filled and the first empty level there, a defect's included. The smooth cutoff is centred at 570 eV, or 510 eV in HSE06. The film is a bulk cell with no surfaces, whose plane is held at this strain from the same composition's stress-free polar phase (positive is tensile). It can stretch and shear out of that plane. The polar phase's long axis is a, its polar and spacer layers alternate along b, and its polar axis is c. Space groups are those of the pure oxides. Each phase was tested for a plateau by relaxing its atoms further, towards 0.001 eV/Å, and then its cell if they moved, and any fall of over 0.5 meV per formula unit was kept. Coordinations are Hoppe's effective ones, with their weighted bond lengths. Uncompensated vacancies were put in one at a time, and r²SCAN+rVV10 tried each on every distinct site of each stress-free phase. The search for the tetragonal phase leans against forms in which Hf and Zr lose their eighth bond, and of two searches for a sevenfold phase, one that keeps it whole is preferred to one that half collapses. Each rival phase is clamped to the same plane, in the lowest of the orientations that fit it best. The polar phase has the film's named orientation, and is listed again in its own lowest one, which is the fair match for its rivals. Lattices are in the first one's axes. The orientations that are tried follow the pure phase's shape and symmetry, so with dopants or vacancies an untried one can lie lower. The other methods keep the main one's orientations, which needn't be their lowest, as the functionals differ in how far they favour a denser one. A phase that wasn't found may last in an orientation that fits less well. Two cells' levels are lined up by the mean electrostatic potential at their O atoms. There is no vibrational, surface or interface energy.", "known_errors": ["The checks against measurements give mean differences, for r²SCAN+rVV10 unless another method is named. Our marks were set beforehand. A value's is in brackets, and changes between compositions or stresses have to be within 50% of their size, with 80% going the right way.", "The polar phase's lattice constants, against measured ones of HfO2 with Ce, Y or Zr and of ZrO2: 0.6% off on 16 values (mark 1%). This met our marks.", "The HSE06 gap, against a film of Hf0.5Zr0.5O2: 6% too high on 1 value (mark 10%). This met our marks.", "The tetragonal phase's energy over the monoclinic's at 0 K, against the heats of that change in hot HfO2 and ZrO2: 28% too high on 2 values (mark 30%); the change is 98% off. This missed our marks.", "Whether the dopants with which one lab found a high remanent polarisation (Y, La, Sr, Ba, Nd, Sm and Er) favour polar over monoclinic HfO2, at 6.25%, more than those with a low one (Al, Ga, In, Mg, Co and Ni): 42 of 42 pairs go the right way. This met our marks. The order within either group wasn't tested.", "Which way HfO2's phases move with more Y, Sr, Ba, Mg or Ce, against experiment: 5 of 6 go the right way. This met our marks. The wrong one is Mg's.", "Other dopants weren't checked, nor the effects of vacancies or strain.", "VASP's r²SCAN+rVV10 differs by 6% on 23 energies (of 36 meV per formula unit on average).", "In undoped crystals, on 33 energies (of 47 meV per formula unit on average), the differences from the RPA are 6% for r²SCAN+rVV10, 33% for r²SCAN, 13% for PBEsol, 35% for LDA and 50% for HSE06.", "A doped cell's stress-free phases are searched twice, the second time harder. So a lower form may remain.", "Another quasi-random arrangement of the dopants changed 84 energies between phases by 24% on average, and 28 meV per formula unit at most."], "energy_over_the_polar_phase_meV_per_formula_unit": {"monoclinic (P2₁/c)": {"r²SCAN+rVV10": -56.4, "r²SCAN": -73.3, "PBEsol": -72.5, "LDA": -60.8, "HSE06": -92.7, "methods_agree_on_the_sign": "yes"}, "antipolar orthorhombic (Pbca)": {"r²SCAN+rVV10": -17.8, "r²SCAN": -12.4, "PBEsol": -16.1, "LDA": -18.4, "HSE06": -9.5, "methods_agree_on_the_sign": "yes"}, "best-oriented polar": {"r²SCAN+rVV10": -5.9, "r²SCAN": -6.7, "PBEsol": -4.8, "LDA": -3.0, "HSE06": -8.3, "methods_agree_on_the_sign": "yes"}}, "lowest_of_these": {"r²SCAN+rVV10": "monoclinic", "r²SCAN": "monoclinic", "PBEsol": "monoclinic", "LDA": "monoclinic", "HSE06": "monoclinic"}, "changes": {"from": "ZrO2 with uncompensated vacancies on 3.12% of the O sites, as a (001) film at 0% biaxial strain", "the monoclinic (P2₁/c) phase's energy over that of the polar phase in the film's named orientation, in meV per formula unit": {"r²SCAN+rVV10": -32.9, "r²SCAN": -36.3, "PBEsol": -33.5, "LDA": -32.7, "HSE06": -45.8, "methods_agree_on_the_sign": "yes"}, "the antipolar orthorhombic (Pbca) phase's energy over that of the polar phase in the film's named orientation, in meV per formula unit": {"r²SCAN+rVV10": -1.8, "r²SCAN": -0.1, "PBEsol": -2.2, "LDA": -2.6, "HSE06": 0.3, "methods_agree_on_the_sign": "too close to tell"}, "the best-oriented polar phase's energy over that of the polar phase in the film's named orientation, in meV per formula unit": {"r²SCAN+rVV10": -5.9, "r²SCAN": -6.7, "PBEsol": -4.8, "LDA": -3.1, "HSE06": -8.3, "methods_agree_on_the_sign": "yes"}, "the polar phase's gap, in eV": {"r²SCAN+rVV10": -0.06, "r²SCAN": -0.06, "PBEsol": -0.05, "LDA": -0.05, "HSE06": -0.08, "methods_agree_on_the_sign": "yes"}, "the polar phase's last filled and first empty levels, in eV": {"HSE06": [0.03, -0.05]}}, "phases": {"polar orthorhombic (Pca2₁)": {"search": "PET-MAD relaxed 1 start, of which 1 kept this phase, and r²SCAN+rVV10 refined 2.", "r²SCAN+rVV10": {"a_b_c_A": [5.374, 5.164, 5.001], "volume_per_cation_site_A3": 34.7, "by_element": {"Zr": {"coordination": 6.4, "bond_A": 2.156, "bader_charge_e": 2.62}, "O": {"coordination": 3.4, "bond_A": 2.156, "bader_charge_e": -1.35}}, "mean_anion_shifts_from_fluorite_A": {"tetragonal_along_a": 0.389, "polar_along_c": 0.288, "antipolar_along_c": 0.285}, "mean_stress_in_the_plane_GPa": 8.0, "rms_shift_from_the_pure_phase_A": 0.05}, "r²SCAN": {"a_b_c_A": [5.388, 5.175, 5.021]}, "PBEsol": {"a_b_c_A": [5.359, 5.153, 4.985]}, "LDA": {"a_b_c_A": [5.316, 5.118, 4.935]}, "gap_eV": {"r²SCAN+rVV10": 1.54, "r²SCAN": 1.52, "PBEsol": 1.23, "LDA": 1.2, "HSE06": 2.14}, "lowest_sites_found": [{"what": "anion vacancy", "bonded_sites": ["Zr", "Zr", "Zr", "Zr"], "nearest_vacancy_A": 3.5}, {"what": "anion vacancy", "bonded_sites": ["Zr", "Zr", "Zr", "Zr"], "nearest_vacancy_A": 3.5}]}, "monoclinic (P2₁/c)": {"search": "PET-MAD relaxed 3 starts, of which 3 kept this phase, and r²SCAN+rVV10 refined 3.", "r²SCAN+rVV10": {"a_b_c_A": [5.374, 5.164, 5.149], "angles_deg": [90.1, 99.5, 90.0], "volume_per_cation_site_A3": 35.23, "by_element": {"Zr": {"coordination": 6.5, "bond_A": 2.139, "bader_charge_e": 2.61}, "O": {"coordination": 3.4, "bond_A": 2.141, "bader_charge_e": -1.34}}, "mean_stress_in_the_plane_GPa": 0.4}, "r²SCAN": {"a_b_c_A": [5.388, 5.175, 5.162], "angles_deg": [90.1, 99.6, 90.0]}, "PBEsol": {"a_b_c_A": [5.359, 5.153, 5.14], "angles_deg": [90.0, 99.8, 90.0]}, "LDA": {"a_b_c_A": [5.316, 5.118, 5.103], "angles_deg": [90.1, 99.9, 90.0]}, "gap_eV": {"r²SCAN+rVV10": 1.03, "r²SCAN": 1.04, "PBEsol": 0.68, "LDA": 0.6, "HSE06": 1.58}, "last_filled_and_first_empty_levels'_shifts_from_the_polar_phase_eV": {"HSE06": [0.57, 0.02]}, "lowest_sites_found": [{"what": "anion vacancy", "bonded_sites": ["Zr", "Zr", "Zr", "Zr"], "nearest_vacancy_A": 4.3}, {"what": "anion vacancy", "bonded_sites": ["Zr", "Zr", "Zr"], "nearest_vacancy_A": 4.3}]}, "antipolar orthorhombic (Pbca)": {"search": "PET-MAD relaxed 2 starts, of which 2 kept this phase, and r²SCAN+rVV10 refined 2.", "r²SCAN+rVV10": {"a_b_c_A": [5.374, 5.164, 4.944], "volume_per_cation_site_A3": 34.3, "by_element": {"Zr": {"coordination": 6.5, "bond_A": 2.16, "bader_charge_e": 2.61}, "O": {"coordination": 3.4, "bond_A": 2.158, "bader_charge_e": -1.35}}, "mean_stress_in_the_plane_GPa": 7.6}, "r²SCAN": {"a_b_c_A": [5.388, 5.175, 4.96]}, "PBEsol": {"a_b_c_A": [5.359, 5.153, 4.932]}, "LDA": {"a_b_c_A": [5.316, 5.118, 4.894]}, "gap_eV": {"r²SCAN+rVV10": 1.22, "r²SCAN": 1.21, "PBEsol": 0.88, "LDA": 0.83, "HSE06": 1.8}, "last_filled_and_first_empty_levels'_shifts_from_the_polar_phase_eV": {"HSE06": [0.13, -0.21]}, "lowest_sites_found": [{"what": "anion vacancy", "bonded_sites": ["Zr", "Zr", "Zr", "Zr"], "nearest_vacancy_A": 5.6}, {"what": "anion vacancy", "bonded_sites": ["Zr", "Zr", "Zr", "Zr"], "nearest_vacancy_A": 5.6}]}, "tetragonal (P4₂/nmc)": {"search": "PET-MAD relaxed 1 start, of which 0 kept this phase, and r²SCAN+rVV10 refined 1.", "not_found": "In r²SCAN+rVV10 it relaxed to a structure nearer to the monoclinic phase. It ended 0.06 Å rms from the pure monoclinic phase, with 0 atoms over 0.7 Å from its sites, and 11% of the way to the tetragonal phase. That end lies at -56.4 meV per formula unit from the polar phase."}, "best-oriented polar": {"search": "PET-MAD relaxed 2 starts, of which 2 kept this phase, and r²SCAN+rVV10 refined 3.", "r²SCAN+rVV10": {"a_b_c_A": [5.374, 5.164, 4.993], "angles_deg": [90.0, 90.1, 90.0], "volume_per_cation_site_A3": 34.64, "by_element": {"Zr": {"coordination": 6.4, "bond_A": 2.153, "bader_charge_e": 2.61}, "O": {"coordination": 3.3, "bond_A": 2.153, "bader_charge_e": -1.35}}, "mean_stress_in_the_plane_GPa": 6.7}, "r²SCAN": {"a_b_c_A": [5.388, 5.175, 5.009], "angles_deg": [90.0, 90.1, 90.0]}, "PBEsol": {"a_b_c_A": [5.359, 5.153, 4.979], "angles_deg": [90.0, 90.1, 90.0]}, "LDA": {"a_b_c_A": [5.316, 5.118, 4.938], "angles_deg": [90.0, 90.1, 90.0]}, "gap_eV": {"r²SCAN+rVV10": 1.52, "r²SCAN": 1.51, "PBEsol": 1.2, "LDA": 1.15, "HSE06": 2.14}, "last_filled_and_first_empty_levels'_shifts_from_the_polar_phase_eV": {"HSE06": [0.0, 0.01]}}, "non-polar orthorhombic (Pbcn)": {"not_found": "It wasn't found without stress, so it wasn't tried as a film."}}, "r²SCAN+rVV10_structure_of_the_polar_phase": {"cell_A": [[10.748, 0.0, 0.0], [0.0, 10.329, 0.0], [-0.013, -0.004, 10.002]], "fractional_positions": {"Zr": "0.0169 0.0068 0.0028; 0.0174 0.0082 0.4974; 0.9804 0.2474 0.2530; 0.9852 0.2421 0.7507; 0.0147 0.5081 0.9993; 0.0159 0.5099 0.5012; 0.9853 0.7438 0.2496; 0.9856 0.7432 0.7515; 0.2388 0.0102 0.2456; 0.2346 0.0060 0.7485; 0.2647 0.2416 0.9982; 0.2633 0.2423 0.4946; 0.2343 0.5078 0.2497; 0.2349 0.5062 0.7498; 0.2654 0.7415 0.9997; 0.2648 0.7436 0.4993; 0.5165 0.0070 0.0004; 0.5170 0.0040 0.5016; 0.4832 0.2434 0.2516; 0.4833 0.2414 0.7477; 0.5149 0.5062 0.0002; 0.5143 0.5073 0.5002; 0.4838 0.7414 0.2487; 0.4854 0.7410 0.7513; 0.7340 0.0068 0.2511; 0.7360 0.0079 0.7508; 0.7656 0.2422 0.9996; 0.7642 0.2427 0.5024; 0.7333 0.5093 0.2506; 0.7351 0.5070 0.7512; 0.7656 0.7422 0.0001; 0.7658 0.7417 0.5017", "O": "0.1175 0.1440 0.3656; 0.1358 0.1423 0.6259; 0.1141 0.1453 0.8854; 0.0665 0.4074 0.1780; 0.1822 0.4121 0.4303; 0.0662 0.4089 0.6805; 0.1833 0.4089 0.9304; 0.1365 0.6421 0.1252; 0.1124 0.6442 0.3751; 0.1381 0.6422 0.6253; 0.1126 0.6404 0.8751; 0.0676 0.9126 0.1834; 0.1850 0.9121 0.4345; 0.0659 0.9098 0.6799; 0.1828 0.9062 0.9265; 0.3850 0.1047 0.1336; 0.3857 0.1084 0.6159; 0.3637 0.1058 0.8742; 0.3118 0.3381 0.1818; 0.4317 0.3388 0.4313; 0.3175 0.3407 0.6823; 0.4346 0.3380 0.9328; 0.3864 0.6061 0.1248; 0.3624 0.6080 0.3751; 0.3883 0.6090 0.6250; 0.3629 0.6075 0.8749; 0.3167 0.8384 0.1793; 0.4321 0.8426 0.4271; 0.3178 0.8420 0.6799; 0.4341 0.8403 0.9309; 0.6391 0.1406 0.1251; 0.6063 0.1379 0.3749; 0.6377 0.1407 0.6257; 0.6126 0.1414 0.8751; 0.5642 0.4121 0.1819; 0.6819 0.4073 0.4297; 0.5669 0.4071 0.6799; 0.6830 0.4083 0.9305; 0.6372 0.6428 0.1253; 0.6116 0.6413 0.3761; 0.6380 0.6399 0.6256; 0.6130 0.6408 0.8756; 0.5675 0.9075 0.1793; 0.6847 0.9072 0.4297; 0.5673 0.9073 0.6818; 0.6834 0.9090 0.9305; 0.8935 0.1130 0.1252; 0.8606 0.1103 0.3756; 0.8881 0.1080 0.6250; 0.8632 0.1081 0.8754; 0.8143 0.3433 0.1798; 0.9325 0.3426 0.4331; 0.8169 0.3404 0.6809; 0.9321 0.3425 0.9288; 0.8872 0.6092 0.1258; 0.8623 0.6095 0.3758; 0.8881 0.6090 0.6264; 0.8623 0.6079 0.8756; 0.8180 0.8436 0.1790; 0.9336 0.8428 0.4303; 0.8166 0.8408 0.6816; 0.9345 0.8384 0.9322"}}, "run_times": ["one phase's search with PET-MAD, and its r²SCAN+rVV10 relaxations in our DFT code, 5 runs (96 atoms): 53 to 155 s each on 4 vCPUs (AMD EPYC).", "r²SCAN+rVV10 single points in our DFT code with a vacancy on each distinct site, and relaxations with steps from PET-MAD, 8 runs (94 to 95 atoms): 290 to 2,438 s each on 4 vCPUs (AMD EPYC).", "tighter r²SCAN+rVV10 relaxations of the phases in our DFT code, 6 runs (94 atoms): 56 to 674 s each on 8 vCPUs (AMD EPYC, Intel Xeon).", "one phase's r²SCAN+rVV10 relaxations in our DFT code as a clamped film, with starts and steps from PET-MAD, 5 runs (94 atoms): 404 to 530 s each on 8 vCPUs (Intel Xeon).", "r²SCAN+rVV10 single points in our DFT code, with a search for lower electronic states and Bader charges (94 atoms): 3,478 s on 8 vCPUs (AMD EPYC 9755).", "the phases, bands and saddle relaxed again in r²SCAN, in our DFT code, with steps from PET-MAD (94 atoms): 20,608 s on 8 vCPUs (AMD EPYC 9755).", "tighter r²SCAN relaxations of the phases in our DFT code (94 atoms): 176 s on 8 vCPUs (AMD EPYC 9755).", "r²SCAN single points in our DFT code, with a search for lower electronic states (94 atoms): 1,198 s on 8 vCPUs (AMD EPYC 9755).", "the phases, bands and saddle relaxed again in PBEsol, in our DFT code, with steps from PET-MAD (94 atoms): 16,776 s on 8 vCPUs (AMD EPYC 9755).", "tighter PBEsol relaxations of the phases in our DFT code (94 atoms): 124 s on 8 vCPUs (AMD EPYC 9755).", "PBEsol single points in our DFT code, with a search for lower electronic states (94 atoms): 842 s on 8 vCPUs (AMD EPYC 9755).", "the phases, bands and saddle relaxed again in LDA, in our DFT code, with steps from PET-MAD (94 atoms): 12,415 s on 8 vCPUs (AMD EPYC 9755).", "tighter LDA relaxations of the phases in our DFT code (94 atoms): 130 s on 8 vCPUs (AMD EPYC 9755).", "LDA single points in our DFT code, with a search for lower electronic states (94 atoms): 866 s on 8 vCPUs (AMD EPYC 9755).", "HSE06 single points in our DFT code, with a search for lower electronic states (94 atoms): 211 s on one H100.", "r²SCAN+rVV10 single points in our DFT code, with a search for lower electronic states (94 atoms): 875 s on 8 vCPUs (AMD EPYC 9755)."]}